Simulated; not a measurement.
{"formula": "Mg3Rh2Ga9", "space_group": "Immm", "property": "orbital make-up of the electronic states", "method": {"name": "r²SCAN, with Löwdin's projections of the states", "program": "our DFT code", "known_error": "In our tests on 61 crystals, our DFT code and VASP agreed within 0.05 eV on a centre and 1 point on a share nine times in ten, but another choice of orbitals often changes a share by 10 to 60% of itself, and typically moves a centre by 0.1 eV, or by 0.3 for an early metal's d and 0.7 for a metal's p."}, "notes": ["Our DFT code projects the states on free atoms' orbitals, made orthogonal by Löwdin's method, and our own script averages over energy, so counts and shares are approximate.", "A shell's centre is the mean energy of the middle 80% of its filled states, over all its element's atoms, and its marks are the means around their 10% and 90% points. Its count includes its share of the bonds, so a formally empty shell has one too.", "Energies are from the Fermi level, and states are counted down to −12 eV, or −17 for Ga 4s and Ga 4p. A shell may have gaps between its marks, so its centre is a mean and needn't be a level. Weight in a distant band can pull a mark far out, and the centre too.", "Densities of states are of both spins, and are converged to about 5%, except beside narrow peaks and in dips. Those at the Fermi level are averaged over about 0.1 eV, so beside a steep edge they take in its tail.", "The rest of the states lies in shells that aren't named, such as most elements' outer s, or in no orbital, as between the atoms. Most metals' empty p shells aren't projected on, so their neighbours' counts and shares take in part of that weight."], "values": {"filled_shells": {"Rh 4d": {"electrons_per_atom": 8.5, "centre_eV": -2.8, "lower_mark_eV": -4.8, "upper_mark_eV": -1.1}, "Ga 4s": {"electrons_per_atom": 1.1, "centre_eV": -6.93, "lower_mark_eV": -10.3, "upper_mark_eV": -2.0}, "Ga 4p": {"electrons_per_atom": 2.4, "centre_eV": -3.88, "lower_mark_eV": -8.6, "upper_mark_eV": -0.8}}, "states_at_the_fermi_level_per_eV_per_atom": 0.27, "mean_states_per_eV_per_atom_in_ranges_from_the_fermi_level": {"−1.5 to 0 eV": 0.4, "−0.3 to 0 eV": 0.27, "0 to 0.3 eV": 0.26, "0 to 1.5 eV": 0.27}, "shares_at_the_fermi_level_percent": {"Ga 4p": 58, "Rh 4d": 25, "Ga 4s": 10, "the rest": 7}, "states_at_the_fermi_level_per_eV_per_atom_of_its_element": {"Rh 4d": 0.47, "Ga 4s": 0.04, "Ga 4p": 0.24}}, "structure": {"cell": {"a": 4.1, "b": 9.728, "c": 11.659}, "sites": [["Mg", "2a", 0, 0, 0], ["Mg", "4i", 0, 0, 0.2977], ["Rh", "4h", 0, 0.1593, 0.5], ["Ga", "2d", 0.5, 0, 0.5], ["Ga", "8l", 0, 0.287, 0.139], ["Ga", "8l", 0, 0.369, 0.3562]], "relaxed_in": "r²SCAN", "starting_structure": "a calculated one from the Alexandria database"}, "ground_state": {"method": "r²SCAN", "program": "our DFT code", "energy_above_hull_meV_per_atom": 43, "magnetic_order": "none"}, "notes_on_the_results": {"notes": ["Within 1.5 eV of the Fermi level the density of states, per eV and atom and averaged over about 0.1 eV, is highest (0.54) at −1.40 eV. Within 1.5 eV of the Fermi level it is lowest (0.24) at +0.35 eV."]}, "run_times": {"this_property": ["Our DFT code, r²SCAN single point with density of states (14 atoms, 9×9×9 k-mesh, 17×17×17 k-mesh for the density of states): 1.8 min on 16 vCPUs (AMD EPYC)."]}}